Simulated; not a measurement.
{"formula": "Nb4Rh5In", "space_group": "P4/mmm", "property": "plasma frequency and Fermi velocity", "method": {"name": "r²SCAN", "program": "The DFT code and BoltzTraP2 26.3.1", "known_error": "In our tests on 28 metals, its plasma frequencies missed the measured ones by 13% in the median and were mostly too high, most of all in the magnets Fe and FeSn, at 1.7 and 2.6 times the measured."}, "notes": ["BoltzTraP2 interpolated the bands from 364 irreducible k-points. The sums over the Fermi surface are at 300 K, without spin–orbit coupling. The plasma frequency is Drude's, unscreened. All electrons are taken to have one mean free path λ, which isn't calculated. Correlations that make electrons heavier are left out."], "structure": {"cell": {"a": 2.891, "c": 18.926}, "sites": [["Nb", "2g", 0, 0, 0.1002], ["Nb", "2g", 0, 0, 0.3007], ["Rh", "1c", 0.5, 0.5, 0], ["Rh", "2h", 0.5, 0.5, 0.2006], ["Rh", "2h", 0.5, 0.5, 0.398], ["In", "1b", 0, 0, 0.5]], "relaxed_in": "r²SCAN", "starting_structure": "a calculated one from the Alexandria database"}, "values": {"plasma_frequency_eV": 5.92, "rms_fermi_velocity_1e5_m_per_s": 5.54, "resistivity_times_mean_free_path_1e-16_ohm_m2": 8.13, "lowest_plasma_frequency_eV": 5.2, "highest_plasma_frequency_eV": 6.25, "resistivity_times_mean_free_path_along_best_axis_1e-16_ohm_m2": 7.22, "resistivity_times_mean_free_path_along_worst_axis_1e-16_ohm_m2": 10.9}, "ground_state": {"method": "r²SCAN", "program": "dft", "energy_above_hull_meV_per_atom": 23, "magnetic_order": "none"}, "notes_on_the_results": {"notes": ["The plasma frequency is 6.25 eV in the ab plane and 5.20 along c, with a root mean square of 5.92. On their own k-mesh, these sums have 0.69 states per eV and atom at the Fermi level.", "The resistivity times λ is 7.22 × 10⁻¹⁶ Ω m² in the ab plane and 10.9 along c, with a harmonic mean of 8.13."]}, "run_times": {"this_property": ["r²SCAN single point with band energies (10 atoms, 392 k-points, bands at 70 k-points): 20 s on 4 vCPUs (AMD EPYC).", "r²SCAN single point with band energies, 4 runs (10 atoms, 392 k-points): from 9 s (bands at 155 k-points) to 17 s (bands at 320 k-points) on 16 vCPUs (AMD EPYC), summing to 58 s.", "BoltzTraP2, band interpolation and Boltzmann transport, 3 runs (10 atoms, 15 bands): from 9 s (70 irreducible k-points) to 13 s (364 irreducible k-points) on 4 vCPUs, summing to 34 s.", "Together these used 19 vCPU-minutes."]}}